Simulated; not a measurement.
{"material": "amorphous SiO₂/largely crystalline HfO₂ with an oxide layer of 50% Mg and 50% U", "family": "dipole layers between amorphous silica and largely crystalline hafnia", "design": {"dopant": "U", "codopant": "Mg", "share": 50}, "added_cations_1e14_per_cm2": {"Mg": 3.63, "U": 3.63}, "method": "Learned potentials made this structure. NEP89 quenched the two films, and PET-MAD relaxed them, and then, with every mass set to 25 u, melted the middle of the stack at 5000 K, held it at 3200 K for 4.5 ps, cooled it to 1400 K in 9 ps and then to 100 K, and relaxed it. r²SCAN at 500 eV (PAW, Γ point, dipole correction) then relaxed it for up to 12 steps, towards 0.12 eV/Å. Atoms tagged 0 stayed where the potentials put them, and those tagged 2 moved as one body. The undoped stacks' and crystalline oxides' values were calculated beforehand in the DFT code, with the same PAW files. A threshold shift is the vacuum step of a blank, which is the same stack with a layer of HfO₂, less this stack's.", "check_against_measurements": "This method missed its check: for six elements, differences between mean shifts were 0.32 V off, where 0.25 was allowed and predicting no change gives 0.44. That supports a large change's direction, and not its size. The other quantities are unchecked. No measured shift was compared for U.", "limits": "There is no silicon channel, gate metal or fixed charge, and the layer was put at the interface by hand. The potentials have no explicit long-range electrostatics. PET-MAD's energies favour large dipoles more than r²SCAN's do, so it probably exaggerates differences between layers. The slab's free faces can set its gap. The melt's height is fixed by an assumed volume for each oxide, which the added thickness mostly repeats.", "note": "This is one small glass. Its step scatters from glass to glass by 0.6 to 1.2 V, depending on the layer, so only the mean of many is a prediction. A state's shares are as the DFT code divides it among the atoms, and another division would give other shares.", "zero_of_the_shifts": "The blank only adds HfO₂ to HfO₂, which should shift nothing, yet its vacuum step lies 0.26 ± 0.05 V from that of the stack with no layer, for an unknown cause. So the zero of these shifts is unsure by about that much, and those from the blank were mostly more negative than the measured ones.", "threshold_shift_of_all_cells_V": {"mean": -0.366, "standard_error": 0.068, "cells": 126, "mean_from_the_stack_with_no_layer": -0.092}, "r2SCAN": {"vacuum_step_hafnia_less_silica_eV": -1.073, "slab_gap_eV": 1.687, "highest_filled_state_shares": {"O": 0.94, "Si": 0.02, "Hf": 0.01, "U": 0.01, "Mg": 0.01}, "lowest_empty_state_shares": {"O": 0.08, "Si": 0.0, "Hf": 0.0, "U": 0.92, "Mg": 0.0}, "threshold_shift_V": -0.544, "largest_force_left_eV_per_angstrom": 0.097, "dopants": {"Mg": {"effective_coordination_number": 3.94, "oxygen_bond_angstrom": 1.988, "share_of_its_oxygens_on_Si": 0.33, "share_of_its_oxygens_on_Hf": 0.67}, "U": {"effective_coordination_number": 3.79, "oxygen_bond_angstrom": 1.966, "share_of_its_oxygens_on_Si": 0.12, "share_of_its_oxygens_on_Hf": 0.56}}, "Si_O_Si_bridges": 42, "oxygens_on_one_Si": 12, "O_O_bonds": 0}, "structure_from_the_learned_potentials": {"cell_angstrom": [10.5, 10.5, 29.0], "elements": "O O O O Si O Si O O O O O Si O O Si Si Si O Si Si O O O Si O Si O O Si O O O Si O O O O O Si Si O O Si O O O O O Si Si O O O O O O Si Si O Si O O O Si Si O O Si O O Si O O Hf Hf O O O O O O O O O Hf Hf O Hf O Hf Hf Hf Hf O O Hf O Hf O O O O O O O O Hf Hf O Hf Hf Hf O O O Hf O O O O O O Hf O Hf O O O O O O Hf Hf O O O Hf O O O O Hf Hf O O O U O O U O O O O O O U Mg Mg O O O O Mg O U Mg", "tags": "101100001101111010111001000011101101111100010001011101000000111001010010112112121122211212111222212212111212222211222221211211111212212111122212111111111111111111111111", "positions_angstrom": [[3.043, 8.139, 10.049], [8.443, 6.073, 7.645], [5.896, 4.064, 11.485], [8.298, 10.42, 14.494], [9.724, 2.888, 8.126], [2.887, 0.908, 7.831], [4.263, 3.494, 6.799], [10.034, 6.24, 5.635], [0.704, 9.296, 9.942], [5.072, 6.941, 18.238], [4.219, 4.968, 6.132], [9.894, 6.55, 10.0], [3.7, 1.733, 9.003], [4.52, 5.964, 10.397], [3.211, 1.314, 13.204], [7.697, 0.242, 5.656], [1.588, 8.198, 17.256], [8.454, 5.959, 6.012], [6.564, 1.254, 11.554], [3.241, 0.632, 11.752], [4.847, 5.306, 11.868], [3.634, 6.554, 7.994], [2.22, 6.694, 5.829], [9.057, 0.361, 11.512], [1.938, 1.7, 6.744], [7.77, 4.581, 5.422], [6.352, 8.117, 5.916], [4.83, 7.526, 5.772], [7.69, 5.048, 9.858], [5.799, 0.384, 10.477], [0.263, 2.283, 11.799], [3.028, 2.708, 6.043], [8.904, 8.837, 8.903], [8.997, 5.567, 9.073], [8.655, 2.882, 6.939], [9.412, 1.836, 9.32], [7.738, 7.028, 14.338], [2.962, 1.618, 10.456], [4.543, 10.254, 11.282], [9.468, 1.765, 10.953], [7.491, 9.409, 8.299], [9.236, 10.458, 5.213], [0.541, 7.594, 7.73], [1.836, 8.708, 10.961], [6.641, 9.567, 5.184], [3.904, 3.24, 8.391], [10.012, 4.357, 8.761], [6.821, 9.782, 9.754], [6.643, 8.289, 7.499], [3.299, 6.581, 9.579], [7.472, 4.306, 11.282], [2.15, 9.912, 11.972], [7.672, 0.173, 7.29], [1.117, 7.505, 11.752], [0.144, 10.117, 7.497], [0.609, 8.67, 5.329], [5.844, 3.1, 6.628], [0.024, 8.908, 8.578], [0.727, 7.261, 6.13], [7.322, 1.73, 5.104], [0.698, 6.147, 10.94], [2.037, 8.976, 18.708], [1.914, 5.79, 9.919], [1.306, 0.767, 5.572], [0.179, 10.134, 5.867], [7.346, 6.682, 12.836], [0.671, 2.4, 7.545], [0.333, 5.079, 12.041], [3.73, 6.478, 6.396], [7.495, 7.1, 5.37], [5.201, 1.141, 9.168], [7.357, 3.101, 6.01], [5.114, 5.27, 20.247], [9.378, 1.702, 16.44], [7.52, 7.07, 23.468], [1.117, 3.438, 19.77], [3.754, 9.857, 15.694], [8.668, 1.821, 23.896], [6.151, 8.61, 16.395], [8.994, 3.572, 22.083], [10.321, 1.84, 20.247], [10.46, 8.8, 20.325], [3.417, 5.317, 23.893], [1.02, 3.568, 21.89], [0.981, 8.82, 23.848], [0.987, 10.47, 19.732], [6.369, 6.776, 19.792], [8.669, 8.819, 23.896], [7.429, 7.082, 16.247], [6.268, 3.573, 21.883], [10.14, 3.602, 13.114], [1.024, 7.068, 19.768], [3.735, 5.394, 17.812], [7.52, 3.571, 23.469], [3.423, 8.824, 23.892], [6.227, 8.822, 23.837], [4.859, 8.823, 22.363], [10.364, 3.527, 18.187], [10.111, 8.821, 22.374], [3.422, 1.821, 23.892], [8.457, 3.034, 11.368], [3.739, 3.571, 22.075], [8.072, 5.182, 12.529], [7.701, 5.196, 20.04], [7.864, 6.99, 18.325], [3.744, 7.071, 22.083], [5.831, 3.338, 14.355], [4.859, 1.823, 22.362], [7.523, 0.07, 23.469], [0.978, 1.822, 23.851], [10.111, 1.822, 22.375], [2.273, 3.569, 23.473], [8.881, 5.181, 18.456], [5.013, 1.88, 20.106], [8.992, 7.074, 22.078], [6.223, 5.322, 23.84], [2.273, 7.071, 23.473], [6.27, 7.069, 21.881], [1.022, 7.074, 21.889], [4.772, 0.196, 18.173], [3.743, 0.074, 22.076], [10.464, 5.332, 20.096], [2.61, 6.104, 19.354], [2.278, 0.07, 23.474], [4.969, 3.604, 17.816], [6.298, 0.284, 19.665], [5.852, 5.573, 16.162], [6.836, 1.892, 16.086], [2.273, 1.57, 19.647], [0.975, 5.325, 23.841], [0.94, 3.683, 14.558], [8.665, 5.324, 23.892], [4.856, 5.32, 22.365], [3.786, 2.008, 18.337], [6.227, 1.824, 23.836], [5.748, 6.371, 12.709], [8.409, 5.214, 16.466], [4.61, 8.769, 17.459], [8.429, 2.69, 13.956], [8.996, 0.071, 22.083], [1.021, 0.07, 21.893], [6.27, 0.07, 21.883], [8.89, 1.833, 18.673], [10.107, 5.324, 22.368], [7.71, 0.218, 18.165], [0.647, 0.794, 14.507], [3.545, 4.881, 12.637], [6.585, 3.77, 16.167], [2.586, 1.721, 16.62], [3.012, 7.527, 16.853], [6.939, 1.453, 13.73], [5.629, 0.269, 13.938], [7.832, 7.717, 11.773], [2.84, 4.845, 16.148], [7.603, 1.795, 20.158], [7.69, 3.486, 18.171], [10.308, 0.25, 18.225], [2.322, 0.288, 14.964], [1.42, 3.444, 16.521], [6.418, 3.58, 19.935], [1.094, 9.295, 16.178], [0.477, 7.125, 17.794], [2.538, 3.73, 18.447], [5.67, 8.832, 20.007], [2.686, 4.597, 14.245], [9.002, 8.492, 16.334], [9.219, 10.349, 16.261], [8.494, 9.191, 10.978]]}, "structure_after_r2SCAN": {"cell_angstrom": [10.5, 10.5, 29.0], "elements": "O O O O Si O Si O O O O O Si O O Si Si Si O Si Si O O O Si O Si O O Si O O O Si O O O O O Si Si O O Si O O O O O Si Si O O O O O O Si Si O Si O O O Si Si O O Si O O Si O O Hf Hf O O O O O O O O O Hf Hf O Hf O Hf Hf Hf Hf O O Hf O Hf O O O O O O O O Hf Hf O Hf Hf Hf O O O Hf O O O O O O Hf O Hf O O O O O O Hf Hf O O O Hf O O O O Hf Hf O O O U O O U O O O O O O U Mg Mg O O O O Mg O U Mg", "tags": "101100001101111010111001000011101101111100010001011101000000111001010010112112121122211212111222212212111212222211222221211211111212212111122212111111111111111111111111", "positions_angstrom": [[2.946, 8.186, 9.946], [8.443, 6.073, 7.645], [5.88, 4.159, 11.47], [8.661, 10.146, 14.324], [9.724, 2.888, 8.126], [2.887, 0.908, 7.831], [4.263, 3.494, 6.799], [10.034, 6.24, 5.635], [0.598, 9.316, 9.998], [5.725, 6.618, 17.903], [4.219, 4.968, 6.132], [9.922, 6.569, 9.978], [3.726, 1.724, 8.984], [4.531, 6.097, 10.398], [3.489, 1.173, 13.198], [7.697, 0.242, 5.656], [2.025, 7.888, 17.021], [8.454, 5.959, 6.012], [6.458, 1.368, 11.456], [3.354, 0.579, 11.716], [4.894, 5.435, 11.856], [3.634, 6.554, 7.994], [2.22, 6.694, 5.829], [8.901, 0.436, 11.577], [1.938, 1.7, 6.744], [7.77, 4.581, 5.422], [6.352, 8.117, 5.916], [4.83, 7.526, 5.772], [7.716, 5.073, 9.886], [5.811, 0.381, 10.404], [0.256, 2.244, 11.764], [3.028, 2.708, 6.043], [8.905, 8.818, 8.872], [9.005, 5.575, 9.074], [8.655, 2.882, 6.939], [9.391, 1.83, 9.32], [7.764, 6.912, 14.405], [3.047, 1.609, 10.465], [4.582, 10.154, 11.163], [9.425, 1.799, 10.948], [7.491, 9.409, 8.299], [9.236, 10.458, 5.213], [0.541, 7.594, 7.73], [1.804, 8.725, 10.946], [6.641, 9.567, 5.184], [3.904, 3.24, 8.391], [10.012, 4.357, 8.761], [6.876, 9.785, 9.763], [6.643, 8.289, 7.499], [3.285, 6.619, 9.562], [7.462, 4.333, 11.308], [2.194, 9.922, 11.935], [7.672, 0.173, 7.29], [1.132, 7.508, 11.75], [0.144, 10.117, 7.497], [0.609, 8.67, 5.329], [5.844, 3.1, 6.628], [0.024, 8.908, 8.578], [0.727, 7.261, 6.13], [7.322, 1.73, 5.104], [0.709, 6.148, 10.932], [2.52, 8.787, 18.384], [1.932, 5.788, 9.924], [1.306, 0.767, 5.572], [0.179, 10.134, 5.867], [7.443, 6.703, 12.872], [0.671, 2.4, 7.545], [0.337, 5.054, 11.998], [3.73, 6.478, 6.396], [7.495, 7.1, 5.37], [5.213, 1.087, 9.068], [7.357, 3.101, 6.01], [5.585, 4.936, 20.006], [9.604, 1.275, 16.326], [7.992, 6.708, 23.294], [1.557, 3.049, 19.625], [4.109, 9.722, 15.665], [9.14, 1.459, 23.721], [6.519, 8.532, 16.368], [9.466, 3.21, 21.908], [10.733, 1.463, 20.074], [10.965, 8.427, 20.136], [3.89, 4.955, 23.719], [1.492, 3.206, 21.716], [1.453, 8.458, 23.674], [1.404, 10.123, 19.521], [6.842, 6.43, 19.633], [9.142, 8.457, 23.722], [7.472, 6.764, 16.308], [6.741, 3.211, 21.709], [10.218, 3.575, 13.112], [1.51, 6.718, 19.571], [4.239, 5.073, 17.663], [7.993, 3.209, 23.295], [3.896, 8.462, 23.718], [6.7, 8.46, 23.663], [5.332, 8.461, 22.188], [10.85, 3.175, 17.981], [10.584, 8.459, 22.199], [3.895, 1.459, 23.718], [8.433, 3.044, 11.388], [4.212, 3.209, 21.901], [8.092, 5.17, 12.558], [8.189, 4.822, 19.858], [8.356, 6.665, 18.23], [4.216, 6.709, 21.908], [6.082, 2.953, 14.224], [5.332, 1.461, 22.188], [7.995, -0.293, 23.295], [1.451, 1.46, 23.676], [10.583, 1.46, 22.2], [2.745, 3.207, 23.298], [9.319, 4.826, 18.251], [5.441, 1.569, 19.979], [9.465, 6.712, 21.903], [6.695, 4.96, 23.666], [2.745, 6.709, 23.299], [6.742, 6.707, 21.707], [1.494, 6.712, 21.715], [5.165, -0.079, 18.087], [4.215, -0.288, 21.902], [10.992, 4.97, 19.889], [3.243, 6.129, 19.109], [2.75, -0.292, 23.3], [5.442, 3.234, 17.6], [6.697, -0.054, 19.528], [6.079, 5.133, 15.952], [7.067, 1.434, 15.876], [2.671, 1.226, 19.463], [1.448, 4.963, 23.667], [1.09, 3.638, 14.477], [9.138, 4.962, 23.718], [5.329, 4.958, 22.19], [4.207, 1.726, 18.224], [6.699, 1.462, 23.662], [5.839, 6.502, 12.633], [8.652, 4.917, 16.302], [4.949, 8.508, 17.41], [8.616, 2.564, 13.998], [9.468, -0.291, 21.909], [1.494, -0.292, 21.719], [6.743, -0.292, 21.709], [9.306, 1.456, 18.512], [10.579, 4.962, 22.194], [8.114, -0.192, 18.066], [1.034, 0.718, 14.517], [3.607, 5.051, 12.672], [7.002, 3.362, 15.949], [2.893, 1.525, 16.561], [3.47, 7.26, 16.591], [7.261, 1.129, 13.517], [6.086, -0.206, 13.578], [8.063, 7.747, 11.886], [3.083, 4.51, 16.181], [8.015, 1.449, 19.99], [8.148, 3.109, 17.961], [10.69, -0.122, 18.047], [2.651, 0.078, 14.944], [1.626, 3.135, 16.347], [6.884, 3.224, 19.759], [1.42, 8.936, 15.927], [0.956, 6.805, 17.61], [3.181, 3.544, 18.673], [6.022, 8.466, 19.821], [2.847, 4.551, 14.265], [9.262, 8.077, 16.231], [9.437, 9.908, 16.151], [8.633, 9.175, 10.951]]}, "run_times": ["melt and quench of 2 cells with the learned potential PET-MAD, 64 runs (168 atoms): 2,465 to 4,937 s each on 4 vCPUs (AMD EPYC, Intel Xeon).", "r²SCAN relaxation, 128 runs (168 atoms): 427 to 2,432 s each on 16 vCPUs (AMD EPYC, Intel Xeon).", "HSE06 single point, 4 runs (168 atoms): 837 to 1,033 s each on 16 vCPUs (AMD EPYC)."]}